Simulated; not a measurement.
{"formula": "MgRh6Ga5", "space_group": "Immm", "property": "Bader charges", "method": {"name": "r²SCAN, with Bader's analysis of the density", "program": "our DFT code", "known_error": "In our tests on over 100 crystals, our DFT code's and VASP's mean charges of an element differed by 0.01 e in the median, and by about 0.3 e at most, in perchlorates, where our DFT code's match a calculation with all the electrons."}, "notes": ["Sites are numbered by element in the order of the structure's list, and are given only where an element's atoms differ by 0.05 e or more.", "A Bader charge is not an oxidation state: in a salt it's usually smaller, and in an alloy it also counts how the atoms share the space.", "Our own script averages the atoms' charges, and gives any maximum of the density on a bond between two like atoms of a non-metal or metalloid to those atoms.", "Electrons between the atoms, as in an electride, count as an atom's unless the density has a maximum there."], "structure": {"cell": {"a": 4.253, "b": 6.026, "c": 12.75}, "sites": [["Mg", "2a", 0, 0, 0], ["Rh", "4h", 0, 0.2398, 0.5], ["Rh", "8l", 0, 0.255, 0.1703], ["Ga", "2d", 0.5, 0, 0.5], ["Ga", "4i", 0, 0, 0.3318], ["Ga", "4j", 0.5, 0, 0.1605]], "relaxed_in": "r²SCAN", "starting_structure": "a calculated one from the Alexandria database"}, "values": {"mean_charges_e": {"Mg": 1.62, "Rh": -0.78, "Ga": 0.62}, "charges_of_unlike_sites_e": {"Rh1": -0.87, "Rh2": -0.74, "Ga1": 0.6, "Ga2": 0.67, "Ga3": 0.57}, "mean_basin_volumes_Å3": {"Mg": 4.8, "Rh": 17.2, "Ga": 11.1}}, "ground_state": {"method": "r²SCAN", "program": "our DFT code", "energy_above_hull_meV_per_atom": 0, "magnetic_order": "none"}, "run_times": {"this_property": ["Our DFT code, r²SCAN single point with Bader charges (12 atoms, 540 k-points): 45 s on 4 vCPUs (AMD EPYC)."]}}